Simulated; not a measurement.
{"formula": "MgZnS2", "space_group": "P-4m2", "property": "point defect", "of": {"defect": "Eu on Zn's site"}, "method": {"name": "r²SCAN supercell at one k-point, searched from several starting structures in PBEsol, corrected for its size, and set against HSE06's band edges", "program": "VASP 6.6.1, with our DFT code for the band edges and the permittivity, and pydefect 0.10.1 for the correction", "known_error": "Levels of a 4f shell weren't checked against measurement, but in r²SCAN Eu's lay 1.1 and 2.9 eV nearer the valence band, in two crystals, than an empirical model of spectra puts them; formation energies were 0.5 eV off for Schottky and Frenkel pairs, nearly all in halides, and a like calculation of neutral oxygen vacancies was 0.8 eV off."}, "notes": ["Charges from +3 to −1 were calculated, in a supercell of 48 atoms whose images lie 10.3 Å apart. There, at one mean-value k-point, away from Γ, VASP relaxed 16 defect structures with PBEsol, and then, with r²SCAN, the best at each charge that the defect held. A relaxation stops, often at its first step in the second functional, once it is predicted to gain under 4 meV more in the first or 8 meV in the second, and that gain is counted. One that runs out of steps may have up to 50 meV left. The size correction (after Kumagai and Oba) uses a static permittivity of 7.2 to 7.5 by axis.", "Where Eu has a partly filled d or f shell, its levels are less sure, since r²SCAN misplaces such a shell. Spin–orbit coupling is left out, though it is strong in the f shell of Eu.", "Each charge's spin was set by Hund's rule. Only the nearest neighbours are listed, so longer bonds may be left out. HSE06 often makes so wide a gap too narrow, by a few tenths of an eV or, in the widest, by over 2 eV, so levels may lie further from one edge or both than is given, and one just inside the true gap may be missed. The edges' error also passes into the formation energies of charged states, and of those with a shallow or localised carrier.", "The remaining notes are on the crystal's structure and ground state.", "The gap in r²SCAN is typically 20 to 30% too narrow, by our tests."], "caution": "Some of these results are doubtful; see the notes after them.", "values": {"host_band_gap_eV": 3.81, "stable_charges": [1, 0], "transition_levels": [{"charges": "+1/0", "above_valence_band_eV": 1.15, "below_conduction_band_eV": 2.66}], "formation_energy_with_fermi_level_at_valence_band_top_eV": {"+1": 0.16, "0": 1.31}, "formation_energy_with_fermi_level_in_mid_gap_eV": 1.31, "growth_for_these_energies": {"favours_the_defect": "most", "chemical_potentials_from_elements_at_0_K_eV": {"Eu": -4.22, "Zn": -1.28}, "in_equilibrium_with": ["the phases into which the crystal would decompose, in its place", "solid ZnS from the Materials Project", "solid EuS from the Materials Project"]}, "unpaired_electrons": {"+1": 6, "0": 7}, "capture_of_a_carrier": {"charge_before": 1, "captures": "electron", "zero_phonon_line_eV": 2.66, "relaxation_energy_eV": 0.25, "mean_phonon_energy_meV": 36, "huang_rhys_factor": 6.9, "classical_barrier_to_nonradiative_capture_eV": 5.77, "emission_peak_if_radiative_eV": 2.41, "emission_width_at_300_K_eV": 0.29}}, "structure": {"cell": {"a": 3.901, "c": 5.545}, "sites": [["Mg", "1a", 0, 0, 0], ["Zn", "1c", 0.5, 0.5, 0.5], ["S", "2g", 0, 0.5, 0.2626]], "relaxed_in": "r²SCAN", "starting_structure": "a calculated one from the Materials Project"}, "ground_state": {"method": "r²SCAN", "program": "our DFT code", "energy_above_hull_meV_per_atom": 31, "magnetic_order": "none"}, "notes_on_the_results": {"notes": ["Aligned by the mean electrostatic potential, HSE06's valence-band top lies 0.46 eV below r²SCAN's, and its conduction-band bottom 0.13 eV above r²SCAN's, whose gap is 3.22 eV with the supercell's settings. Unless it is said below, a deep level stays put while those edges move, so its depth changes by that edge's shift.", "At a charge of +1, with six unpaired electrons and 95% of the atoms' spin on one Eu, it has 4 S at 2.68 Å, where Zn had 4 S at 2.35 Å. At a charge of 0, with seven unpaired electrons and 99% of the atoms' spin on one Eu, it has 4 S at 2.72 to 2.78 Å, where Zn had 4 S at 2.35 Å.", "These energies put the crystal 31 meV per atom above its competing phases of other formulas, so it is taken as level with them, which narrows the chemical potentials' range or fixes them.", "At a charge of +1 the defect can capture an electron from the conduction-band bottom, which frees 2.66 eV. The atoms then move, by 1.7 amu^½ Å in mass-weighted distance, and give 0.25 eV to phonons, so the emission peaks at 2.41 eV. Of that relaxation, 0.15 eV is the correction for the cell's size, mostly for the ions' polarisation beyond it. The motion and its forces are only those within the cell. By the forces that set off that motion, the phonons' mean energy is 36 meV, and so the Huang–Rhys factor is 6.9. That makes the band 0.22 eV wide at half its height in the cold, and 0.29 eV at 300 K. The two states' parabolas cross 5.8 eV up, which is the classical barrier to capture without light. Any error in HSE06's gap passes into these energies. Stiff modes rule the phonons' mean energy, so the Huang–Rhys factor is a lower bound. This isn't the light of a transition within Eu's own d or f shells, which wasn't calculated. In our tests in GaN, this method's emission peaks were 0.15 to 0.9 eV too low."]}, "run_times": {"this_property": ["Our DFT code, r²SCAN single point (4 atoms, 96 k-points): 4 s on 4 vCPUs (AMD EPYC).", "Our DFT code, HSE06 single point (4 atoms, 64 k-points): 4 s on 16 vCPUs (AMD EPYC).", "Our DFT code, r²SCAN single point with band energies (4 atoms, 216 k-points, bands at 4 k-points): 5 s on 4 vCPUs (Intel Xeon 6975P-C).", "Our DFT code, r²SCAN DFPT Γ-point phonons, permittivity and Born charges with their ground state (4 atoms, 96 k-points, further k-points of its own for the field's response): 24 s on 4 vCPUs (Intel Xeon 6975P-C).", "pydefect, finite-size charge corrections, 17 runs: 1 to 3 s each on 4 vCPUs, summing to 37 s.", "Its runs, timed or not, include those on the perfect crystal, and any on an element, but not those behind its hull of competing phases."]}}